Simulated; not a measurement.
{"formula": "Rb3Sb2Br9", "space_group": "P-3m1", "property": "the gap in a hybrid whose share of exact exchange follows the crystal's screening", "method": {"name": "a dielectric-dependent hybrid, starting from the crystal as relaxed in r²SCAN+rVV10", "program": "dft", "run_in": "DD-r²SCANH with spin–orbit coupling", "in_general": "DD-r²SCANH is r²SCAN with a share 1/ε∞ of exact exchange at every range. Elements beyond Ni bring spin–orbit coupling, except beside some lanthanides. Zero-point motion, narrowing wide gaps by up to 1 eV, is omitted. Allowing for both, over 39 solids (Riemelmoser et al., 2026, Nat. Commun. 17, 8323) its mean error was 0.1 eV for gaps under 4.5 eV and 0.4 above. HSE06 rivals it only below 2 eV. The DFT code gives the permittivity and the levels, and our own scripts find the band edges among them.", "caveats": ["This hybrid has no fitted number, but its authors chose r²SCAN as its base by agreement with measured band gaps, and this crystal may have been among those compared."]}, "values": {"band_gap_by_DD-r²SCANH_in_eV": 2.87, "excess_of_the_least_direct_gap_over_the_band_gap_by_DD-r²SCANH_in_eV": 0.04, "electronic_permittivity_by_r²SCAN": 4.26}, "structure": {"cell": {"a": 7.736, "c": 9.597}, "sites": [["Rb", "1a", 0, 0, 0], ["Rb", "2d", "1/3", "2/3", 0.3329], ["Sb", "2d", "1/3", "2/3", 0.8072], ["Br", "3e", 0.5, 0, 0], ["Br", "6i", 0.1658, 0.8342, 0.6582]], "relaxed_in": "r²SCAN+rVV10", "starting_structure": "a calculated one from the Materials Project"}, "notes_on_the_results": {"notes": ["The DFT code calculated the crystal as relaxed in r²SCAN+rVV10, with no atom moved, in the dielectric-dependent hybrid DD-r²SCANH, which here is r²SCAN with 23.5% exact exchange at every range.", "That share is the inverse of the electronic permittivity, which by perturbation theory in r²SCAN is 4.26, the mean of the principal values 4.22, 4.28 and 4.28.", "Band gap in DD-r²SCANH, with spin–orbit coupling: 2.87 eV, indirect, from Γ to A. The least direct gap is 2.91 eV, at Γ. Without the coupling the band gap is 3.02 eV, and direct. The change that the coupling makes was found on a coarser k-mesh."]}, "run_times": {"this_calculation": ["r²SCAN DFPT permittivity and Born charges with their ground state (14 atoms, 36 k-points, further k-points of its own for the field's response): 12 s on 16 vCPUs (AMD EPYC).", "r²SCAN-based global hybrid single point with band energies, 2 runs (14 atoms): 31 s (9 k-points, bands at 3 k-points) and 46 s (18 k-points, bands at 2 k-points) on 16 vCPUs (AMD EPYC).", "r²SCAN+SOC single point with band energies (14 atoms, 18 k-points, with a search for the band edges over many further k-points): 7 s on 16 vCPUs (AMD EPYC).", "r²SCAN-based global hybrid+SOC single point with band energies (14 atoms, 9 k-points, bands at 2 k-points): 3.0 min on 16 vCPUs (AMD EPYC).", "Together these used 74 vCPU-minutes."]}}